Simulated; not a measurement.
{"formula": "CaCo2Si", "space_group": "R-3m", "property": "plasma frequency and Fermi velocity", "method": {"name": "r²SCAN", "program": "The DFT code and BoltzTraP2 26.3.1", "known_error": "In our tests on 28 metals, its plasma frequencies missed the measured ones by 13% in the median and were mostly too high, most of all in the magnets Fe and FeSn, at 1.7 and 2.6 times the measured."}, "notes": ["BoltzTraP2 interpolated the bands from 819 irreducible k-points. The sums over the Fermi surface are at 300 K, without spin–orbit coupling. The plasma frequency is Drude's, unscreened. All electrons are taken to have one mean free path λ, which isn't calculated. Correlations that make electrons heavier are left out.", "These are the figures of the magnetic order that is given, and can change much with that order.", "The remaining notes are on the crystal's structure and ground state.", "r²SCAN puts the magnetic metals Cr, Fe and Co too low in energy beside many of their compounds, so one that has been made can seem unstable, most of all where that element is among its competing phases.", "r²SCAN can give a metal moments that are too large, or that the real one lacks, and can choose the wrong order."], "values": {"plasma_frequency_eV": 4.29, "rms_fermi_velocity_1e5_m_per_s": 6.33, "resistivity_times_mean_free_path_1e-16_ohm_m2": 20.4, "lowest_plasma_frequency_eV": 0.65, "highest_plasma_frequency_eV": 5.23, "resistivity_times_mean_free_path_along_best_axis_1e-16_ohm_m2": 14.0, "resistivity_times_mean_free_path_along_worst_axis_1e-16_ohm_m2": 269, "spin_polarisation_of_current_percent": 44}, "structure": {"cell": {"a": 4.034, "c": 15.282}, "sites": [["Ca", "3a", 0, 0, 0], ["Co", "6c", 0, 0, 0.1797], ["Si", "3b", 0, 0, 0.5]], "relaxed_in": "r²SCAN", "starting_structure": "a calculated one from the Alexandria database"}, "ground_state": {"method": "r²SCAN", "program": "dft", "energy_above_hull_meV_per_atom": 45, "magnetic_order": "ferromagnetic"}, "notes_on_the_results": {"notes": ["The plasma frequency is 5.23 eV in the ab plane and 0.65 along c, with a root mean square of 4.29.", "The resistivity times λ is 14.0 × 10⁻¹⁶ Ω m² in the ab plane and 269 along c, with a harmonic mean of 20.4.", "The mean plasma frequency is 3.64 eV for the majority spin and 2.27 eV for the minority spin, which add in squares. In these sums the two spins have 0.21 and 0.11 states per eV and atom, with root-mean-square velocities of 6.64 and 5.69 × 10⁵ m/s. With one relaxation time, the current's spin polarisation is 44%, in favour of the majority spin."]}, "run_times": {"this_property": ["r²SCAN single point with band energies, 5 runs (4 atoms, 4,000 k-points, spin-polarised): from 12 s (bands at 133 k-points) to 22 s (bands at 819 k-points) on 16 vCPUs, summing to 86 s.", "BoltzTraP2, band interpolation and Boltzmann transport, 3 runs (4 atoms, 5 bands): from 16 s (819 irreducible k-points) to 18 s (366 irreducible k-points) on 4 vCPUs (AMD EPYC), summing to 51 s.", "Together these used 26 vCPU-minutes."]}}